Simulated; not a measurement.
{"formula": "Ge2TeSe", "space_group": "Pm", "property": "point defect", "of": {"defect": "Ga on Ge's site", "site": ["Ge", "1a", 0, 0, 0]}, "method": {"name": "HSE06 supercell at one k-point, with the atoms held where r²SCAN+rVV10 left them after a search in PBEsol, and corrected for its size", "program": "VASP 6.6.1, with our DFT code for the band gap and the permittivities, and pydefect 0.10.1 for the correction", "known_error": "Twenty donors' levels were 0.13 eV from measured ones on average, but the eight deeper than 0.1 eV were 0.3 off and the worst 1.2; those tests had no host whose gap r²SCAN closes."}, "notes": ["A shallow level's depth isn't the hybrid's own, since the model takes its mass and permittivity from the study in r²SCAN."], "caution": "Some of these results are doubtful; see the notes after them.", "structure": {"cell": {"a": 4.276, "b": 4.045, "c": 5.91, "beta": 94.32}, "sites": [["Ge", "1a", 0, 0, 0], ["Ge", "1b", 0.4645, 0.5, 0.4688], ["Te", "1a", 0.9223, 0, 0.5162], ["Se", "1b", 0.3965, 0.5, 0.03]], "relaxed_in": "r²SCAN+rVV10", "starting_structure": "an ordered model of a disordered alloy, made by putting other elements into a structure from the Materials Project or the Crystallography Open Database and relaxing it with the learned potential PET-OMat"}, "values": {"host_band_gap_eV": 0.2, "stable_charges": [0, -1], "transition_levels": [{"charges": "0/-1", "above_valence_band_eV": 0.0, "below_conduction_band_eV": 0.2, "kind": "shallow acceptor"}]}, "ground_state": {"method": "r²SCAN+rVV10", "program": "our DFT code", "energy_above_hull_meV_per_atom": 58, "magnetic_order": "none"}, "notes_on_the_results": {"notes": ["Charges from +1 to −1 were calculated, in a supercell of 48 atoms whose images lie 11.1 Å apart. There, at one mean-value k-point, away from Γ, VASP relaxed eight defect structures with PBEsol, and then, with r²SCAN+rVV10, the best at each charge that the defect held. A relaxation stops, often at its first step in the second functional, once it is predicted to gain under 4 meV more in the first or 8 meV in the second, and that gain is counted. One that runs out of steps may have up to 50 meV left. The size correction (after Kumagai and Oba) uses a static permittivity of 37 to 99 by axis, from our DFT code's perturbation theory with r²SCAN. That functional gives this crystal next to no gap, so the permittivity is a rough one, from a coarse k-mesh that avoids the points of high symmetry. Of two sites it is on the one that is lowest at a charge of −1, by 0.18 eV in PBEsol. Its other charges were started only there, and on another site its levels may differ.", "VASP then ran HSE06 on four of the defect's structures and on the perfect cell, with the atoms held. Those are the states that were stable in r²SCAN or might become so, and the hybrid hasn't tested any other charge. The valence-band top is the perfect cell's highest level, moved by r²SCAN's step from its k-point to the true top, and the gap of 0.2 eV is HSE06's by our DFT code. Spin–orbit coupling is left out, and may narrow that gap by up to a few tenths of an eV.", "As the Fermi level rises through the gap, the defect's charge goes from 0 to −1. (0/−1) is shallow: no deeper state of its hole was found, and a hydrogen-like model with a calculated band mass of 0.11 free-electron masses binds it by under 0.01 eV. No positive state was found to be stable in the gap (though the crossing (+1/−1) lies only 0.07 eV inside the valence band).", "Counting from the valence-band top, the study from r²SCAN+rVV10's energies, in the same gap, has (0/−1) shallow, under 0.01 eV from the valence-band top by a hydrogen-like model.", "At a charge of −1, it has 4 Se at 2.76 to 3.29 Å and 2 Te at 2.93 to 3.06 Å, where Ge had 4 Se at 2.64 to 3.29 Å and 2 Te at 2.85 to 3.09 Å.", "With so narrow a gap in r²SCAN the bands are far from parabolic, so the band mass is rough, and so is a shallow level's depth. Only the nearest neighbours are listed, so longer bonds may be left out.", "In r²SCAN+rVV10 the crystal's bands meet or nearly do, so its step to the valence-band top is rough.", "The remaining notes are on the crystal's structure and ground state.", "The ground state's bands, in r²SCAN+rVV10, touch or overlap only slightly, and that functional can close a real gap."]}, "run_times": {"this_property": ["Our DFT code, r²SCAN single point, 2 runs (4 atoms): 5 s (90 k-points) and 8 s (350 k-points) on 4 vCPUs (AMD EPYC).", "Our DFT code, r²SCAN single point with band energies, 6 runs (4 atoms): from 6 s (216 k-points, bands at 20 k-points) to 15 s (216 k-points, bands at 339 k-points) on 4 vCPUs (AMD EPYC), summing to 53 s.", "Our DFT code, r²SCAN single point with band energies (4 atoms, 216 k-points, bands at 2,024 k-points): 24 s on 16 vCPUs (AMD EPYC).", "Our DFT code, HSE06 single point with band energies, 4 runs (4 atoms, 168 k-points): from 54 s (bands at 3 k-points) to 3.1 min (bands at 9 k-points) on 16 vCPUs, summing to 6.4 min.", "Our DFT code, r²SCAN DFPT permittivity and Born charges with their ground state (4 atoms, 72 k-points): 79 s on 4 vCPUs (AMD EPYC).", "Our DFT code, r²SCAN DFPT Γ-point phonons with their ground state (4 atoms, 72 k-points): 3.1 min on 4 vCPUs (AMD EPYC).", "pydefect, finite-size charge corrections, 9 runs: 3 s each on 4 vCPUs (AMD EPYC), summing to 27 s.", "Its runs, timed or not, include those on the perfect crystal, and the semilocal search for the defect's structures."]}}